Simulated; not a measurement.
{"formula": "Na5Hf2F13", "space_group": "C2/m", "property": "Seebeck coefficient against doping and temperature", "of": {"carriers": "electrons"}, "method": {"name": "Boltzmann equation at a constant relaxation time, on r²SCAN's bands with spin–orbit coupling", "program": "The DFT code and BoltzTraP2 26.3.1", "known_error": "In our only tests with gaps over 1 eV in r²SCAN, on three oxides and TiCoSb, whose gaps reach 2.2 eV, it fell short of all 14 measured coefficients, typically by a third. Our checks add no k-points between the lines that a note describes, so a value can occasionally be off by several times what they show, above all where many bands cross near an edge, as in a supercell."}, "notes": ["Each mass is that of one parabolic band with as many electrons and the same conductivity or Seebeck coefficient.", "The values without an axis are for grains of all orientations side by side. In so low a symmetry the axes are the conductivity's principal ones, which are found anew at each doping and temperature.", "While one sign of carrier conducts, the coefficient depends on how the relaxation time changes with energy, and not on its length. The second set of values has scattering in proportion to the density of states, which in doped crystals missed measurements by more, nearly always falling short, and sometimes had the wrong sign.", "Doping only moves the Fermi level in the static crystal's bands, which is crude at 10²¹ per cm³. Phonon drag and polarons are left out, and whether the crystal can be so doped or so heated isn't calculated.", "The remaining notes are on the crystal's structure and ground state.", "The gap of a halide in r²SCAN is typically 25 to 35% too narrow, by our tests."], "caution": "Some of these results are doubtful; see the notes after them.", "structure": {"cell": {"a": 11.526, "b": 5.476, "c": 8.376, "beta": 97.25}, "sites": [["Na", "2a", 0, 0, 0], ["Na", "4i", 0.164, 0, 0.4278], ["Na", "4i", 0.2777, 0, 0.8456], ["Hf", "4i", 0.4268, 0, 0.2558], ["F", "2d", 0, 0.5, 0.5], ["F", "8j", 0.0619, 0.2618, 0.2498], ["F", "8j", 0.1337, 0.2741, 0.9303], ["F", "8j", 0.1814, 0.2624, 0.6429]], "relaxed_in": "r²SCAN", "starting_structure": "a measured one from the Crystallography Open Database"}, "values": {"net_doping_per_cm3": [1e+18, 1e+19, 1e+20, 1e+21], "seebeck_coefficient_microvolt_per_K": {"300 K": [-437, -243, -92, -88], "600 K": [-594, -398, -225, -126], "900 K": [-704, -506, -316, -159]}, "seebeck_coefficient_with_scattering_by_density_of_states_microvolt_per_K": {"300 K": [-387, -193, null, 86], "600 K": [-498, -301, -113, 40], "900 K": [-587, -389, -194, -17]}, "seebeck_coefficient_by_axis_microvolt_per_K": {"best conducting": {"300 K": [-433, -239, -117, -107], "600 K": [-631, -436, -263, -146], "900 K": [-732, -534, -342, -173]}, "second": {"300 K": [-446, -254, -84, -70], "600 K": [-578, -382, -207, -108], "900 K": [-689, -491, -301, -150]}, "third": {"300 K": [-431, -236, -68, -51], "600 K": [-556, -359, -180, -83], "900 K": [-662, -464, -274, -128]}}, "conductivity_over_relaxation_time_1e18_per_ohm_m_s": {"300 K": [0.039, 0.38, 2.8, 9.4], "600 K": [0.019, 0.18, 1.5, 8.0], "900 K": [0.0096, 0.095, 0.89, 6.2]}, "conductivity_over_relaxation_time_by_axis_1e18_per_ohm_m_s": {"best conducting": {"300 K": [0.04, 0.39, 3.2, 16], "600 K": [0.023, 0.23, 2.0, 14], "900 K": [0.014, 0.14, 1.3, 10]}, "second": {"300 K": [0.04, 0.39, 2.8, 7.9], "600 K": [0.018, 0.18, 1.5, 6.5], "900 K": [0.0086, 0.085, 0.79, 5.1]}, "third": {"300 K": [0.036, 0.35, 2.4, 4.1], "600 K": [0.015, 0.14, 1.1, 3.9], "900 K": [0.0062, 0.061, 0.55, 3.1]}}, "fermi_level_above_the_conduction_band_bottom_eV": {"300 K": [-0.07, 0.0, 0.09, 0.21], "600 K": [-0.23, -0.11, 0.02, 0.17], "900 K": [-0.44, -0.26, -0.08, 0.12]}, "conductivity_mass_in_electron_masses": {"300 K": [0.73, 0.74, 1.0, 3.0], "600 K": [1.5, 1.5, 1.8, 3.5], "900 K": [2.9, 3.0, 3.2, 4.5]}, "seebeck_mass_in_electron_masses": {"300 K": [0.64, 0.64, 0.7, 3.1], "600 K": [1.1, 1.1, 1.3, 2.4], "900 K": [1.7, 1.7, 1.8, 2.2]}, "highest_power_factor_over_relaxation_time_1e10_W_per_m_K2_s": {"300 K": 7.3, "600 K": 13, "900 K": 16}, "doping_at_that_power_factor_per_cm3": {"300 K": 1e+21, "600 K": 1e+21, "900 K": 1e+21}, "seebeck_coefficient_at_that_power_factor_microvolt_per_K": {"300 K": -88, "600 K": -126, "900 K": -162}, "with_a_coefficient_of_at_least_100_microvolt_per_K": {"highest_power_factor_over_relaxation_time_1e10_W_per_m_K2_s": {"300 K": 2.7}, "doping_at_that_power_factor_per_cm3": {"300 K": 3e+19}, "seebeck_coefficient_at_that_power_factor_microvolt_per_K": {"300 K": -153}}, "gap_of_these_bands_eV": 7.59}, "ground_state": {"method": "r²SCAN", "program": "dft", "energy_above_hull_meV_per_atom": 0, "magnetic_order": "none"}, "notes_on_the_results": {"notes": ["The bands have a gap of 7.59 eV, against a gap of 7.59 eV without spin–orbit coupling.", "Within 0.3 eV of their bottom, the conduction bands have minima at Γ (one valley) and at Γ (one valley, 0.18 eV higher).", "The sums count the calculated bands' states within 1.2 eV of the band edges, with BoltzTraP2's limit on the Fermi function's argument (fd._FD_XMAX) set to 60. For the second set, our script finds the mean squared velocity at each energy in bins of 0.005 meV, on up to eight randomly shifted k-meshes.", "BoltzTraP2 interpolated the bands from 351 k-points that symmetry leaves distinct, and misses further points near the edges by about 1 meV. The crystal's lattice planes lie up to 8.3 Å apart, so each k-point near a band edge was put on a line of 12 across the zone, at right angles to those planes. As a check, the sums were repeated with lines of half as many, and with a Fourier series that is smoother from one line to the next, each time with other random shifts. That changes the given tables of Seebeck coefficients and conductivities by 3% or less, with a coefficient's size taken as at least 86 μV/K and at most 500. Any that it changes by over 5%, or doesn't give, is null, as is an axis's coefficient wherever its conductivity is. So is any mass or power factor that rests on one, or itself changes by over 10%, or whose best doping isn't settled.", "The highest power factor is sought among the dopings of 10¹⁷ to 10²¹ per cm³ that give the coefficient the carriers' own sign, and leave the Fermi level within 0.5 eV of the gap. At 300 and 600 K it is still rising at one of those limits. At 300 K its coefficient is under 100 μV/K in size, so the carriers' own conduction of heat would leave a poor thermoelectric."]}, "run_times": {"this_property": ["r²SCAN+SOC single point with band energies, 2 runs (20 atoms, 36 k-points): 25 s (bands at 53 k-points) and 45 s (bands at 105 k-points) on 16 vCPUs (AMD EPYC).", "r²SCAN+SOC single point with band energies, 2 runs (20 atoms, 36 k-points): 68 s (bands at 119 k-points) and 93 s (bands at 120 k-points) on 16 vCPUs (Intel Xeon).", "BoltzTraP2, band interpolation and Boltzmann transport, 3 runs (20 atoms, 24 bands): from 57 s to 69 s (both of those: 351 irreducible k-points) on 4 vCPUs (AMD EPYC), summing to 3.1 min.", "BoltzTraP2, band interpolation and search for valleys (20 atoms, 24 bands, 118 irreducible k-points): 2 s on 4 vCPUs (AMD EPYC).", "Together these used 74 vCPU-minutes."]}}